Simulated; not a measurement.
{"subject": "A step of wet etching: the Si–Si bond of SiF–Si under the dimer of a nine-atom cage cut from Si(100) and capped with H, attacked in water by HO₂⁻, as an oxidant, with 3 further water molecules", "context": "The cluster is a free molecule that stands for one site of silicon, with no lattice to hold it. The etchant is met in the SC-1 clean. Clusters and etchants are crossed systematically, so this needn't be a workable etch, and one step's rate isn't a film's etch rate.", "cluster_smiles": "F[Si:1]12[SiH2][SiH]3[SiH2][SiH]1[SiH2][SiH]([SiH2]3)[SiH2:2]2", "etchant_smiles": "[O-:3][OH:4]", "numbered_atoms": "1 is the centre, 2 leaves it, and 3 or an atom like it attacks, and parts from 4. Protons on N, O, S and halogens are free to move, so the names are of the starting forms.", "total_charge": -1, "method": {"search": "A learned potential (OrbMol-v2), with a correction for the solvent that we fitted to DFT, searched at random for the complexes, intermediates and saddles, with protons passing directly or by way of the other molecules. It kept only paths on which the named etchant breaks the named bond, though a water may bind the centre too, and which leave the cluster's other bonds whole. So an attack by another of the molecules, on another bond or on a capping group may be faster. Most of that search ran on a quicker network that we taught to copy the potential, which then refined the lowest. All structures are closed shells, so no path by way of radicals, or of the solid's own electrons and holes, was searched.", "structures_and_vibrations": "B3LYP-D4 in PySCF, in a C-PCM continuum of water with SMD's radii (but at least 2 Å for metals), then converged the lowest candidates, followed each saddle downhill to both its ends by relaxations in short steps, and gave the vibrations, by differences of its forces. Its basis is def2-SVP on H to F, and def2-TZVP on heavier atoms without the main groups' f functions, with diffuse functions on N, chalcogens and halogens. Every structure, vibration and energy here is from DFT or beyond. ", "energies": "Final energies are single points by PySCF, in the def2-TZVPD basis with density fitting, in SMD's continuum of water at 25 °C, with SMD18's radii for Br and I and at least 2 Å for each metal. Elements past Kr have def2's scalar-relativistic core potentials, and there is no other relativity, no spin–orbit coupling and no counterpoise correction. The second continuum is C-PCM, with 1.2 times the van der Waals radii (1.32 Å for H, and at least 2.4 Å for metals) and no surface tensions. The values in a vacuum are on the same structures. There most ions with two or more negative charges don't bind their last electrons, which only the basis holds in. CCSD(T) is a composite estimate of its basis limit in a vacuum, with ωB97M-V's solvation energy added: Hartree–Fock in quadruple zeta, MP2's correlation extrapolated from triple and quadruple zeta (both by PySCF), and Psi4's DLPNO-CCSD(T) less its local MP2 in triple zeta, with its normal cut-offs, but for a tight one on pairs and looser ones on triples. The bases are jun-cc-pV(n+d)Z for H, B to F and Al to Cl, cc-pwCVnZ for the d block, and aug-cc-pwCVnZ less its highest diffuse shell for the heavier p block, with core potentials from Cu on. The d block's outer cores and the heavier p block's d shells are correlated, and other cores are frozen. On 14 small reactions of ours, the local approximation was 0.014 eV (0.6% of their mean size) from canonical CCSD(T) on average, and at most 0.04 eV (3%), and bound every complex a little too weakly.", "charges_and_bond_orders": "Charges, Wiberg's bond orders (both in intrinsic atomic orbitals) and frontier levels are ωB97M-V's in SMD. Atoms are numbered by their lines in that point's own structure, and angles are in degrees.", "free_energies": "A free energy adds to each method's energy the zero-point and thermal terms of a rigid rotor and harmonic oscillator, with Grimme's free-rotor entropy for soft modes, at 1 mol/L. Each state is the lowest arrangement that was found for it, with no symmetry number or entropy of conformers, so values are for one bond. Changes of conformer and of hydrogen bonds, the moves of protons away from an intermediate's centre or within the reactants' and products' complexes, and a metal's uptake of water are all taken to be fast.", "barriers_and_rates": "The barrier is the largest rise in free energy along the path, from the separate reactants, their complex, or any intermediate that is reached before that rise's top. B3LYP-D4, with estimated thermal terms, judges which minima off the path are so reached. But where such a minimum seemed deep enough to raise the barrier, and its way in lay within about 30 kJ/mol of that top, ωB97M-V at 25 °C settles it for all methods. Every method's barrier is along the path that is lowest by ωB97M-V, which needn't be its own lowest. Rates are Eyring's, with no tunnelling or recrossing. The continuum is that of pure water at 25 °C at every temperature, which is a rough stand-in for a hot or concentrated bath, and its own entropy is counted in the energy. Bringing molecules together costs a gas's entropy here, so a barrier from the separate reactants probably grows too fast with temperature, by roughly 15 kJ/mol in 100 K, and these rates give no reliable activation energy."}, "known_errors": "These calculations missed their check against measurements, in every method. On 31 measured rates of molecules in water, ωB97M-V's barriers are 13 kJ/mol (17%) off on average, which is over a hundredfold in rate. It orders 49 of 53 clearly different pairs of molecules' rates rightly, but its differences are about as far off as the measured ones are large. Against 19 etch rates of Si, Ge and their compounds, each taken as one site's barrier, it's 27 kJ/mol (30%) off, and orders only 16 of 21 clear pairs rightly, so it doesn't predict selectivities. Its 22 activation energies are 30 kJ/mol (51%) too low on average. No molecule tested an oxidation, fluoride's attack on Si, or any bond of Si or Ge but Si–O, and nothing tested HfO₂, ZrO₂, a low-k film or any III–V compound but AlN. For Si–Si and Si–H bonds, ωB97M-V's barriers are 4 kJ/mol (5%) off on average against five etch rates of silicon, in baths with no oxidant. In our oxidations by peroxides, ωB97M-V is on average 14 kJ/mol (about 12% of the barrier) above CCSD(T) at 100 highest saddles whose O–O is over 1.7 Å, by up to 49, but on average level with it at 292 shorter ones. So a barrier with a long O–O is probably too high, and its choice between two mechanisms with unlike O–O lengths is unreliable. The products' complex is the lowest oxidised form that was found, which may lie further steps beyond the last saddle. In our own tests, three new searches in place of the one, with an earlier and less thorough way of following them up, moved 102 barriers by 4 kJ/mol (6%) on average, 13 of them by over 10, and by at most 26. Converging and vibrating the structures again in a triple-zeta basis on every atom moved 21 smaller cases' barriers by 1.2 kJ/mol (1.4%) on average, and by at most 4. The forces leave out the grid's response. Adding it, on a finer grid, moved 34 structures' free energies by 0.3 kJ/mol on average (0.4% of a typical barrier), and by at most 3.", "separate_reactants": {"about": "The zero of every level is the cluster alone at 1 mol/L, and the etchant together with its waters at 1 mol/L, each in the continuum. The etchant's waters are arranged as in a further search, for forms with fewer hydrogen bonds, whose softer vibrations lower the free energy. ", "cluster": {"centre": "Si2", "centre's_charge": 0.6, "centre's_neighbours": [{"atoms": "Si2–Si10", "group": "SiH₂(Si), which leaves", "length_ang": 2.354, "bond_order": 0.96, "charge": 0.2}, {"atoms": "Si2–F1", "group": "F", "length_ang": 1.648, "bond_order": 0.6, "charge": -0.58, "hydrogen_bonds_accepted": 0, "angle_from_the_leaving_atom": 113}, {"atoms": "Si2–Si3", "group": "SiH₂(Si)", "length_ang": 2.354, "bond_order": 0.96, "charge": 0.2, "angle_from_the_leaving_atom": 107}, {"atoms": "Si2–Si8", "group": "SiH(Si)(Si)", "length_ang": 2.38, "bond_order": 0.94, "charge": 0.01, "angle_from_the_leaving_atom": 106}], "highest_filled_eV": -8.915, "lowest_empty_eV": -0.143}, "etchant_with_its_waters": {"molecules": "HO₂⁻ + 3 H₂O", "highest_filled_eV": -8.871, "imaginary_modes_counted_as_real_per_cm": ["54i"]}}, "mechanism": "oxidation in several steps", "lowest_path_found": [{"point": "the reactants' complex", "molecules": "Si₉H₁₃F + HO₂⁻ + 3 H₂O", "free_energy_at_25_C_kJ_per_mol": {"ωB97M-V": 33.5, "PBE0-D3(BJ)": 36.5, "r²SCAN-D4": 32.9, "LC-ωPBE-D3(BJ)": 36.5, "ωB97M-V in C-PCM": 40.7}, "energy_without_thermal_terms_by_ωB97M-V_kJ_per_mol": -28.7, "centre": "Si2", "centre's_charge": 0.58, "centre's_neighbours": [{"atoms": "Si2–Si10", "group": "SiH₂(Si), which leaves", "length_ang": 2.355, "bond_order": 0.96, "charge": 0.21}, {"atoms": "Si2–F1", "group": "F", "length_ang": 1.654, "bond_order": 0.59, "charge": -0.57, "hydrogen_bonds_accepted": 1, "angle_from_the_leaving_atom": 113}, {"atoms": "Si2–Si3", "group": "SiH₂(Si)", "length_ang": 2.354, "bond_order": 0.96, "charge": 0.21, "angle_from_the_leaving_atom": 106}, {"atoms": "Si2–Si6", "group": "SiH(Si)(Si)", "length_ang": 2.376, "bond_order": 0.94, "charge": 0.01, "angle_from_the_leaving_atom": 107}]}, {"point": "saddle 1", "what": "Between the two ends of its descents, Si2–O11 forms.", "unstable_mode_per_cm": "70i", "that_mode_mostly_changes": ["Si2–O11"], "free_energy_at_25_C_kJ_per_mol": {"ωB97M-V": 34.4, "PBE0-D3(BJ)": 45.6, "r²SCAN-D4": 35.9, "LC-ωPBE-D3(BJ)": 44.7, "ωB97M-V in C-PCM": 37.5}, "energy_without_thermal_terms_by_ωB97M-V_kJ_per_mol": -33.4, "centre": "Si2", "centre's_charge": 0.65, "centre's_neighbours": [{"atoms": "Si2–Si10", "group": "SiH₂(Si), which leaves", "length_ang": 2.349, "bond_order": 0.95, "charge": 0.21}, {"atoms": "Si2–F1", "group": "F", "length_ang": 1.654, "bond_order": 0.59, "charge": -0.57, "hydrogen_bonds_accepted": 1, "angle_from_the_leaving_atom": 120}, {"atoms": "Si2–Si3", "group": "SiH₂(Si)", "length_ang": 2.386, "bond_order": 0.9, "charge": 0.15, "angle_from_the_leaving_atom": 100}, {"atoms": "Si2–Si6", "group": "SiH(Si)(Si)", "length_ang": 2.362, "bond_order": 0.94, "charge": 0.03, "angle_from_the_leaving_atom": 110}, {"atoms": "Si2–O11", "group": "O(O)", "length_ang": 2.524, "bond_order": 0.13, "charge": -0.55, "hydrogen_bonds_accepted": 2, "angle_from_the_leaving_atom": 74}]}, {"point": "intermediate 1", "what": "an adduct", "molecules": "Si₉H₁₄O₂F⁻ + 3 H₂O", "free_energy_at_25_C_kJ_per_mol": {"ωB97M-V": -7.4, "PBE0-D3(BJ)": -3.6, "r²SCAN-D4": -17.5, "LC-ωPBE-D3(BJ)": 9.3, "ωB97M-V in C-PCM": -11.2}, "energy_without_thermal_terms_by_ωB97M-V_kJ_per_mol": -83.9, "centre": "Si2", "centre's_charge": 0.78, "centre's_neighbours": [{"atoms": "Si2–Si10", "group": "SiH₂(Si), which leaves", "length_ang": 2.372, "bond_order": 0.91, "charge": 0.17}, {"atoms": "Si2–F1", "group": "F", "length_ang": 1.778, "bond_order": 0.4, "charge": -0.63, "hydrogen_bonds_accepted": 1, "angle_from_the_leaving_atom": 90}, {"atoms": "Si2–Si3", "group": "SiH₂(Si)", "length_ang": 2.362, "bond_order": 0.92, "charge": 0.16, "angle_from_the_leaving_atom": 108}, {"atoms": "Si2–Si6", "group": "SiH(Si)(Si)", "length_ang": 2.525, "bond_order": 0.72, "charge": -0.09, "angle_from_the_leaving_atom": 95}, {"atoms": "Si2–O12", "group": "O(O)", "length_ang": 1.759, "bond_order": 0.62, "charge": -0.52, "hydrogen_bonds_accepted": 1, "angle_from_the_leaving_atom": 130}]}, {"point": "saddle 2", "what": "Between the two ends of its descents, Si10–O11 forms, Si2–Si10 breaks and O11–O12 breaks.", "unstable_mode_per_cm": "390i", "that_mode_mostly_changes": ["O11–O12", "Si10–O11"], "free_energy_at_25_C_kJ_per_mol": {"ωB97M-V": 7.5, "PBE0-D3(BJ)": 2.8, "r²SCAN-D4": -26.6, "LC-ωPBE-D3(BJ)": 33.8, "ωB97M-V in C-PCM": 1.2}, "energy_without_thermal_terms_by_ωB97M-V_kJ_per_mol": -59.3, "centre": "Si2", "centre's_charge": 0.86, "centre's_neighbours": [{"atoms": "Si2–Si10", "group": "SiH₂(Si), which leaves", "length_ang": 2.503, "bond_order": 0.65, "charge": 0.14}, {"atoms": "Si2–F1", "group": "F", "length_ang": 1.734, "bond_order": 0.43, "charge": -0.61, "hydrogen_bonds_accepted": 1, "angle_from_the_leaving_atom": 166}, {"atoms": "Si2–Si3", "group": "SiH₂(Si)", "length_ang": 2.37, "bond_order": 0.9, "charge": 0.15, "angle_from_the_leaving_atom": 93}, {"atoms": "Si2–Si6", "group": "SiH(Si)(Si)", "length_ang": 2.394, "bond_order": 0.88, "charge": -0.05, "angle_from_the_leaving_atom": 96}, {"atoms": "Si2–O11", "group": "O(O)", "length_ang": 1.714, "bond_order": 0.67, "charge": -0.58, "hydrogen_bonds_accepted": 0, "angle_from_the_leaving_atom": 70}], "other_changing_bonds": [{"atoms": "Si10–O11", "length_ang": 2.51, "bond_order": 0.15}, {"atoms": "O11–O12", "length_ang": 1.613, "bond_order": 0.81}]}, {"point": "the products' complex", "molecules": "Si₉H₁₄O₂F⁻ + 3 H₂O", "free_energy_at_25_C_kJ_per_mol": {"ωB97M-V": -516.3, "PBE0-D3(BJ)": -494.4, "r²SCAN-D4": -511.9, "LC-ωPBE-D3(BJ)": -502.8, "ωB97M-V in C-PCM": -522.0}, "energy_without_thermal_terms_by_ωB97M-V_kJ_per_mol": -589.8, "centre": "Si2", "centre's_charge": 1.17, "centre's_neighbours": [{"atoms": "Si2–Si10", "group": "SiH₂(O)(Si), which leaves", "length_ang": 4.515, "bond_order": 0, "charge": 0.89}, {"atoms": "Si2–F1", "group": "F", "length_ang": 1.652, "bond_order": 0.58, "charge": -0.6, "hydrogen_bonds_accepted": 0}, {"atoms": "Si2–Si3", "group": "SiH₂(Si)", "length_ang": 2.381, "bond_order": 0.89, "charge": 0.12}, {"atoms": "Si2–Si6", "group": "SiH(Si)(Si)", "length_ang": 2.376, "bond_order": 0.88, "charge": -0.06}, {"atoms": "Si2–O12", "group": "O", "length_ang": 1.597, "bond_order": 0.94, "charge": -1.01, "hydrogen_bonds_accepted": 3}]}], "barrier": {"at_25_C_kJ_per_mol": {"ωB97M-V": 34.4, "PBE0-D3(BJ)": 45.6, "r²SCAN-D4": 35.9, "LC-ωPBE-D3(BJ)": 44.7, "ωB97M-V in C-PCM": 40.7}, "range_over_the_methods_kJ_per_mol": 11.2, "that_range_as_percent_of_ωB97M-V's_barrier": 33, "by_ωB97M-V_it_runs": "from the separate reactants to saddle 1", "its_parts_by_ωB97M-V_kJ_per_mol": {"energy_in_a_vacuum": -107.1, "the_continuum": 73.6, "zero_point_energy": 8.8, "thermal_enthalpy": -0.5, "minus_T_times_entropy": 59.5}, "the_same_rise_by_the_structures'_B3LYP-D4_kJ_per_mol": 48.6}, "rates": [{"celsius": 25, "barrier_by_ωB97M-V_kJ_per_mol": 34.4, "log10_of_the_rate_per_second_with_1_mol_per_L_of_etchant": {"ωB97M-V": 6.8, "PBE0-D3(BJ)": 4.8, "r²SCAN-D4": 6.5, "LC-ωPBE-D3(BJ)": 5.0, "ωB97M-V in C-PCM": 5.7}, "log10_of_the_dilute_rate_constant_from_the_separate_reactants_by_ωB97M-V_L_per_mol_s": 6.8}, {"celsius": 80, "barrier_by_ωB97M-V_kJ_per_mol": 45.3, "log10_of_the_rate_per_second_with_1_mol_per_L_of_etchant": {"ωB97M-V": 6.2, "PBE0-D3(BJ)": 4.5, "r²SCAN-D4": 5.9, "LC-ωPBE-D3(BJ)": 4.6, "ωB97M-V in C-PCM": 5.3}}], "ways_into_side_wells": [{"from": "the reactants' complex", "to": "an adduct", "point": "saddle 3", "what": "Between the two ends of its descents, Si2–O14 forms and H32 moves from O14 to O12.", "unstable_mode_per_cm": "381i", "that_mode_mostly_changes": ["O14–H32", "O12–H32"], "free_energy_at_25_C_kJ_per_mol": {"ωB97M-V": 50.3, "PBE0-D3(BJ)": 53.4, "r²SCAN-D4": 43.9, "LC-ωPBE-D3(BJ)": 56.9, "ωB97M-V in C-PCM": 46.5}, "energy_without_thermal_terms_by_ωB97M-V_kJ_per_mol": -17.0, "centre": "Si2", "centre's_charge": 0.64, "centre's_neighbours": [{"atoms": "Si2–Si10", "group": "SiH₂(Si), which leaves", "length_ang": 2.349, "bond_order": 0.96, "charge": 0.21}, {"atoms": "Si2–F1", "group": "F", "length_ang": 1.656, "bond_order": 0.58, "charge": -0.57, "hydrogen_bonds_accepted": 1, "angle_from_the_leaving_atom": 120}, {"atoms": "Si2–Si3", "group": "SiH₂(Si)", "length_ang": 2.388, "bond_order": 0.9, "charge": 0.15, "angle_from_the_leaving_atom": 100}, {"atoms": "Si2–Si6", "group": "SiH(Si)(Si)", "length_ang": 2.365, "bond_order": 0.94, "charge": 0.03, "angle_from_the_leaving_atom": 109}, {"atoms": "Si2–O14", "group": "OH", "length_ang": 2.506, "bond_order": 0.13, "charge": -0.84, "hydrogen_bonds_accepted": 2, "angle_from_the_leaving_atom": 83}], "other_changing_bonds": [{"atoms": "O12–H32", "length_ang": 1.157, "bond_order": 0.48}, {"atoms": "O14–H32", "length_ang": 1.277, "bond_order": 0.38}]}], "net_reaction": {"about": "That bond's reaction with the neutral reagent, between separate molecules in the continuum with no explicit water, each at 1 mol/L but for water, which is pure. The path's own products may differ from these, as by taking up water. Against eight measured equilibria, ωB97M-V's net reactions are 28 kJ/mol (109%) too favourable for the four in which HF replaces a borate's OH, and 6 (47%) off on average for the rest.", "smiles": "F[Si]12[SiH2][SiH]3[SiH2][SiH]([SiH2][SiH]1[SiH2]3)[SiH2]2 + OO >> F[Si]12O[SiH2][SiH]3[SiH2][SiH]([SiH2][SiH]1[SiH2]3)[SiH2]2 + O", "free_energy_at_25_C_kJ_per_mol": {"ωB97M-V": -507.9, "PBE0-D3(BJ)": -482.0, "r²SCAN-D4": -497.7, "LC-ωPBE-D3(BJ)": -498.6, "CCSD(T)": -514.0, "ωB97M-V in C-PCM": -510.0}, "energy_without_thermal_terms_by_ωB97M-V_kJ_per_mol": -524.8}, "other_saddles_or_held_points": {"about": "These are the structures' own B3LYP-D4 energies, with no thermal terms, above the reactants' complex. None is on the paths above.", "list": [{"between": ["an intermediate with the bond broken and a new group on the centre", "an adduct"], "is_a_saddle": true, "energy_kJ_per_mol": -10.5, "changing_bonds_ang": ["Si–Si 3.41"]}, {"between": ["the products' complex", "an intermediate with the bond broken and a new group on the centre"], "is_a_saddle": true, "energy_kJ_per_mol": 19.1, "changing_bonds_ang": ["Si–O 2.75", "O–O 1.60", "O–H 2.04"]}, {"between": ["the products' complex", "an adduct"], "is_a_saddle": true, "energy_kJ_per_mol": 21.4, "changing_bonds_ang": ["Si–O 2.70", "O–O 1.59", "O–H 2.02"]}]}, "starts_in_the_search": 6278, "series": ["A bond under the dimer of a nine-atom cage cut from Si(100) and capped with H, in which what changes is the centre's groups", "Si–Si bonds of a centre with F in cages cut from silicon, in which what changes is the site", "SiF–Si under the dimer of a nine-atom cage cut from Si(100) and capped with H with each etchant"], "structures_ang": {"the separate cluster": ["F -3.486 -0.109 1.124", "Si -1.876 0.014 0.792", "Si -1.090 2.230 0.892", "Si 0.781 2.036 -0.520", "Si 2.333 0.536 0.418", "Si 1.352 -1.550 0.894", "Si 0.312 -2.392 -1.038", "Si -1.350 -0.764 -1.395", "Si -0.238 1.053 -2.395", "Si -0.539 -1.249 2.261", "H -2.074 3.180 0.304", "H -0.768 2.658 2.279", "H 1.432 3.346 -0.802", "H 3.463 0.340 -0.533", "H 2.888 1.119 1.672", "H 2.357 -2.471 1.492", "H 1.226 -2.518 -2.205", "H -0.282 -3.726 -0.752", "H -2.542 -1.249 -2.143", "H -1.198 2.011 -3.009", "H 0.725 0.611 -3.438", "H -0.264 -0.537 3.537", "H -1.161 -2.568 2.563"], "the reactants' complex": ["F -2.584 -0.778 0.920", "Si -1.724 -0.090 -0.313", "Si -2.506 -0.774 -2.425", "Si -0.560 -0.399 -3.693", "Si 0.985 -1.590 -2.384", "Si 0.576 -0.683 -0.251", "Si 1.697 1.384 -0.244", "Si 0.190 2.708 -1.468", "Si 0.001 1.885 -3.665", "Si -1.817 2.262 -0.324", "O 0.872 -1.420 4.975", "O 0.825 -1.426 3.510", "O -1.407 -2.704 2.874", "O -0.385 0.860 2.984", "O 3.264 -0.691 2.830", "H -3.690 0.003 -2.877", "H -2.843 -2.225 -2.442", "H -0.677 -0.887 -5.095", "H 0.668 -3.044 -2.429", "H 2.397 -1.401 -2.813", "H 0.925 -1.599 0.862", "H 3.042 1.289 -0.872", "H 1.853 1.938 1.128", "H 0.536 4.157 -1.490", "H -1.039 2.664 -4.393", "H 1.295 2.076 -4.378", "H -1.793 2.849 1.041", "H -3.022 2.759 -1.042", "H 0.101 0.001 3.180", "H -0.557 -2.223 3.115", "H -1.862 -2.102 2.266", "H 0.312 1.490 2.749", "H 1.204 -2.308 5.183", "H 2.328 -0.987 3.063", "H 3.396 -0.992 1.919"], "saddle 1": ["F 1.926 0.258 1.857", "Si 1.115 -0.172 0.481", "Si 2.864 -0.957 -0.938", "Si 1.880 -0.689 -3.059", "Si 1.306 1.579 -2.862", "Si 0.153 1.557 -0.810", "Si -1.971 0.716 -1.351", "Si -1.546 -1.591 -1.447", "Si -0.092 -1.958 -3.262", "Si -0.285 -2.059 0.480", "O -0.851 0.434 1.945", "O -1.070 1.850 2.261", "O 1.357 2.741 3.212", "O -3.354 -0.435 2.198", "O -0.105 -0.502 4.301", "H 4.087 -0.099 -0.911", "H 3.302 -2.357 -0.674", "H 2.788 -0.985 -4.204", "H 0.468 2.095 -3.979", "H 2.548 2.402 -2.805", "H 0.135 2.881 -0.137", "H -3.019 1.063 -0.356", "H -2.429 1.219 -2.677", "H -2.766 -2.435 -1.593", "H 0.254 -3.407 -3.330", "H -0.770 -1.605 -4.542", "H 0.525 -3.291 0.258", "H -1.112 -2.278 1.690", "H -1.718 1.813 2.985", "H 0.454 2.485 2.907", "H 1.903 2.010 2.881", "H -3.854 -0.034 1.473", "H -2.407 -0.141 2.045", "H -0.360 -0.155 3.391", "H 0.643 0.050 4.571"], "intermediate 1": ["F 2.168 -2.184 0.030", "Si 0.696 -1.204 -0.150", "Si 1.879 0.837 -0.261", "Si 0.487 2.381 -1.348", "Si -1.399 2.124 0.017", "Si -1.624 -0.215 -0.026", "Si -2.735 -0.534 -2.076", "Si -0.906 -0.510 -3.533", "Si 0.047 1.637 -3.532", "Si 0.439 -2.033 -2.357", "O 1.075 -2.673 2.226", "O 0.143 -1.858 1.387", "O -1.033 -0.639 3.594", "O 0.697 1.468 3.749", "O 2.563 -0.663 3.653", "H 3.201 0.682 -0.938", "H 2.161 1.367 1.105", "H 1.053 3.762 -1.386", "H -2.598 2.880 -0.447", "H -1.055 2.633 1.378", "H -2.544 -0.636 1.076", "H -3.772 0.495 -2.373", "H -3.400 -1.867 -2.161", "H -1.202 -0.937 -4.931", "H 1.315 1.634 -4.318", "H -0.880 2.588 -4.213", "H -0.291 -3.339 -2.346", "H 1.743 -2.288 -3.037", "H 2.032 -1.348 3.197", "H -1.970 -0.467 3.421", "H -0.698 -1.071 2.775", "H 0.675 1.936 2.900", "H -0.023 0.793 3.681", "H 1.779 -2.875 1.569", "H 1.978 0.125 3.671"], "saddle 2": ["F -2.316 -0.208 -0.008", "Si -0.618 -0.553 0.058", "Si -0.553 -1.716 -2.006", "Si 0.566 -0.215 -3.432", "Si -0.298 1.852 -2.729", "Si -0.035 1.724 -0.395", "Si 2.250 2.120 -0.036", "Si 3.145 0.027 -0.599", "Si 2.850 -0.308 -2.902", "Si 1.684 -1.291 0.703", "O -0.669 -1.353 1.573", "O -2.079 -1.586 2.323", "O -1.139 -3.559 3.956", "O -3.617 1.780 1.355", "O -2.207 0.889 3.542", "H -1.902 -2.018 -2.571", "H 0.185 -3.010 -1.933", "H 0.357 -0.489 -4.884", "H 0.392 3.016 -3.355", "H -1.741 1.938 -3.098", "H -0.908 2.725 0.288", "H 2.540 2.423 1.395", "H 2.765 3.262 -0.845", "H 4.593 -0.096 -0.252", "H 3.607 0.719 -3.675", "H 3.393 -1.639 -3.299", "H 1.948 -2.749 0.499", "H 2.114 -0.996 2.106", "H -2.124 -0.726 2.813", "H -0.175 -3.481 3.903", "H -1.479 -2.827 3.381", "H -3.207 1.099 0.783", "H -3.297 2.623 0.999", "H -1.327 1.294 3.534", "H -2.697 1.330 2.806"], "the products' complex": ["F 2.831 -1.958 0.746", "Si 1.532 -0.971 0.489", "Si 0.647 -0.432 2.633", "Si 0.598 1.918 2.660", "Si 2.560 2.472 1.487", "Si 2.410 1.057 -0.385", "Si 0.821 2.048 -1.795", "Si -1.306 2.147 -0.798", "Si -1.220 2.799 1.463", "Si -2.552 0.169 -1.064", "O -1.998 -1.089 -0.147", "O 0.475 -1.701 -0.460", "O 0.048 -4.344 -0.368", "O -2.713 -3.812 -0.172", "O 0.461 -1.772 -3.133", "H -0.690 -1.037 2.880", "H 1.567 -0.888 3.716", "H 0.574 2.477 4.043", "H 2.619 3.913 1.118", "H 3.763 2.157 2.308", "H 3.710 0.899 -1.099", "H 0.713 1.304 -3.083", "H 1.253 3.436 -2.128", "H -2.086 3.196 -1.524", "H -2.501 2.417 2.124", "H -1.123 4.286 1.520", "H -2.583 -0.190 -2.511", "H -3.950 0.424 -0.628", "H -1.018 -1.344 -0.259", "H 0.491 -1.706 -2.139", "H 0.324 -4.695 -1.228", "H -2.615 -2.836 -0.158", "H 0.260 -3.370 -0.408", "H -1.783 -4.119 -0.259", "H 0.479 -0.855 -3.441"], "saddle 3": ["F -1.389 -0.834 1.654", "Si -0.785 -0.259 0.223", "Si -2.422 -1.059 -1.320", "Si -1.215 -1.131 -3.336", "Si 0.644 -2.361 -2.600", "Si 1.213 -1.182 -0.644", "Si 2.359 0.726 -1.402", "Si 0.583 2.081 -2.128", "Si -0.499 1.027 -3.929", "Si -0.846 2.040 -0.255", "O -1.829 1.558 3.227", "O -0.473 1.508 3.744", "O 1.493 -1.737 3.277", "O 0.845 0.475 1.981", "O -0.276 -0.788 5.252", "H -3.646 -0.212 -1.419", "H -2.874 -2.450 -1.014", "H -1.941 -1.761 -4.475", "H 0.235 -3.763 -2.303", "H 1.765 -2.409 -3.579", "H 1.991 -1.995 0.326", "H 3.341 0.417 -2.478", "H 3.088 1.397 -0.289", "H 1.004 3.458 -2.516", "H -1.671 1.850 -4.344", "H 0.424 0.949 -5.096", "H -0.332 2.950 0.800", "H -2.218 2.486 -0.627", "H 1.555 1.068 1.701", "H 1.328 -0.898 2.745", "H 2.428 -1.700 3.525", "H 0.164 1.070 2.883", "H -2.001 0.635 2.961", "H -0.407 0.080 4.797", "H 0.365 -1.238 4.658"]}, "run_times": ["search by a learned potential (OrbMol-v2) plus a model of solvation (35 atoms): 1,054 s on 32 vCPUs (AMD EPYC).", "convergence of saddles, with the descents to their ends, by B3LYP-D4 in C-PCM water, in PySCF, 6 runs (35 atoms): 1,032 to 4,235 s each on 16 vCPUs (AMD EPYC, Intel Xeon).", "relaxation of the lowest candidates by B3LYP-D4 in C-PCM water, in PySCF, 5 runs (23 to 35 atoms): 75 to 1,073 s each on 16 vCPUs (AMD EPYC, Intel Xeon).", "vibrations by B3LYP-D4 in C-PCM water, in PySCF, 14 runs (23 to 35 atoms): 450 to 1,826 s each on 32 vCPUs (AMD EPYC, Intel Xeon).", "def2-TZVPD single points in PySCF, in four functionals in SMD water, and in ωB97M-V also in C-PCM and a vacuum, 8 runs (35 atoms): 1,357 to 2,064 s each on 8 vCPUs (AMD EPYC, Intel Xeon).", "search by a learned potential (OrbMol-v2) plus a model of solvation, 4 runs (12 to 24 atoms): 33 to 329 s each on 16 vCPUs (AMD EPYC, Intel Xeon).", "relaxation of the lowest candidates by B3LYP-D4 in C-PCM water, in PySCF, 4 runs (3 to 12 atoms): 17 to 139 s each on 4 vCPUs (AMD EPYC).", "vibrations by B3LYP-D4 in C-PCM water, in PySCF, 4 runs (3 to 12 atoms): 7 to 170 s each on 4 vCPUs (AMD EPYC).", "search by a learned potential (OrbMol-v2) plus a model of solvation, with no result as it stopped with an error: 42 s on 16 vCPUs (Intel Xeon).", "def2-TZVPD single points in PySCF, in four functionals in SMD water, and in ωB97M-V also in C-PCM and a vacuum, 6 runs (3 to 24 atoms): 18 to 999 s each on 4 vCPUs (AMD EPYC, Intel Xeon).", "search by a learned potential (OrbMol-v2) plus a model of solvation, 2 runs (3 to 4 atoms): 10 to 60 s each on 4 vCPUs (AMD EPYC)."]}